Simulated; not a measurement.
{"step": "SiH2Cl2* → SiHCl2* + H*", "covered_by": "CH3*, 12 in the cell, or 7.8 a nm²", "face": "NbSi₂(10-12)", "about": "Part of a network of reactions for the thermal atomic layer deposition of NbSi2 on itself. The slab was cut from the crystal at rev-vdW-DF2's lattice (a = 4.810, c = 6.607 Å), and is 7.6 Å thick, with its lowest 52% of atoms held and Si outermost. In rev-vdW-DF2 it had the lowest surface energy, by only 1 to 3%, of 24 endings of 6 low-index faces that aren't polar, each in its smallest cell, at chemical potentials midway between those of the film's equilibria with its two neighbouring solids. In rev-vdW-DF2's tests of this slab with Cl, CO and an adatom, a finer k-mesh than the energies' moved an energy of adsorption by up to 0.006 eV (0.5%), a wider cell (where the site was the same) by 0.01 eV (1.0%), and more held layers by 0.03 eV (2.5%), where the percentages are of those energies' mean size.", "method": "Plane-wave PAW DFT in our DFT code. rev-vdW-DF2 made the structures and vibrations, from starts that learned potentials proposed, and r²SCAN+rVV10, optB88-vdW and RPBE are single points on those structures. optB88-vdW is close kin to rev-vdW-DF2, so their agreement shows little. RPBE has no dispersion, so it binds large fragments too weakly, to the slab and to each other. A star marks what is adsorbed. Energies are electronic, with no zero-point energy unless they say so. PET-MAD ran with D3 dispersion. The slab is Nb27Si60, with its lowest 45 atoms held, in a cell of 1.53 nm² by 25 Å, with a dipole correction. Its k-mesh is 2×2 shifted for structures and 3×3 shifted for energies, which are extrapolated from a Gaussian smearing of 0.2 eV. Each energy had a search for lower electronic states. rev-vdW-DF2's also tested for a magnet, and the other methods have spin only where it found one. In a bond or a structure the slab's atoms are marked (s) and the layer's (l), and z is from the slab's highest atom under the layer alone. Atoms count as bonded within 1.22 times the sum of their covalent radii plus 0.1 Å, and hollows of different stacking aren't told apart. Wavenumbers are with the slab held still, so by the reduced mass the stretch of a bond to one of its atoms is too low, by up to about half where that atom is much the lighter. The layer is held still too, so the stretch of a heavy atom's bond to one of its light atoms can be several times too low. The layer's copies are spectators, and whatever the equation names is added to them. Every structure has that same count, which stay whole on the slab but are arranged anew, and its energy is taken against the layer alone, as its own search arranged it, which needn't be the lowest way. What is added can squeeze the spectators into the rest of a small cell, which can cost more than on a wide face at this coverage. Only a metal atom that is added, bare or in a complex, may bond to spectators, and not if one of its ligands is their like. Any other bond to one counts as another species, and so as another step. Whether such a layer would form, or last at a process's temperature, isn't tested here. Each reactant and product is at its lowest found, in a cell of its own with the whole layer. But SiH2Cl2* was sought by landing the free molecule, so a lower form may lie behind a barrier. A path may pass through such a form, and the values still count from the given one.", "the_layer_alone_in_rev-vdW-DF2": {"copies_by_their_bonds": {"C to 1 Si": 6, "C to 1 Nb and 1 Si; H to 1 Nb": 5, "C to 1 Nb": 1}, "it_rebuilds_the_face": "It moves atoms of the slab by up to about 1.5 Å."}, "search": "The learned potential PET-MAD began 18 scans and 40 guesses with the bonds half made, tried tops in 64 further arrangements of the spectators, and refined the lowest. DFT tried 3 of its lowest paths, and a lower one may exist. Moves between sites, of the spectators too, are taken to be faster than the step.", "known_errors": ["Against 15 barriers of small molecules on Ru, Rh, Ir and NiAl, derived from measurements (three are those of functionals that match molecular beams, one of them RPBE), the mean absolute error was 0.41 eV (46% of the mean size) in rev-vdW-DF2, 0.50 (55%) in r²SCAN+rVV10, 0.35 (39%) in optB88-vdW and 0.16 (18%) in RPBE. On average rev-vdW-DF2 put the 7 from the gas 0.56 eV (77%) too low, the 5 splittings on the surface 0.29 eV (31%) too low and the 3 recombinations 0.28 eV (22%) too high. In rev-vdW-DF2, 29 differences between them of over 0.2 eV (0.87 on average) were 58% off, and 86% had the right sign. So rev-vdW-DF2 missed our pass mark (0.2 eV and 25%, with differences under 50% off and 85% right in sign). RPBE met it. Trends between faces are barely tested. No measured case had a halogen, a precursor or a large ligand, or was on Mo or a silicide.", "That check is of clean faces. Among spectators only two values were checked, water's binding among O on Ru and CO's barrier to burning among O on Rh (with 0.44 of a layer, against the measured 0.5), and the mean absolute error was 0.18 eV (20% of the mean size) in rev-vdW-DF2, 0.33 (37%) in r²SCAN+rVV10, 0.18 (21%) in optB88-vdW and 0.27 (30%) in RPBE. These are too few for a pass.", "A lower arrangement may exist. A fragment that is no step's reactant has seldom had such a start.", "Of 161 random states and tops on covered faces, a search twice as long from another seed found one lower by over 0.1 eV for 29 (18%), by 1.12 eV at most, and only a higher one for 25. It found one for 1 of the 2 that had none.", "In 14 random cases with no spin in the narrower cells, VASP's r²SCAN+rVV10 gave the saddles' heights over their two ends within 0.008 eV of this program's on average (1.0% of their mean size), and 0.04 eV at worst."], "outcome": "On the lowest proposed path DFT found no saddle, and its start relaxed straight to the products. The top is no stationary point: DFT relaxed it with its reacting coordinates held where PET-MAD's path was highest, and with springs on any other bond within the adsorbate that was about to part.", "top_above_the_reactants_eV": {"covered": {"r²SCAN+rVV10": 0.72, "optB88-vdW": 1.0, "RPBE": 1.83}, "clean": {"rev-vdW-DF2": 0.02, "r²SCAN+rVV10": 0.03, "optB88-vdW": 0.04, "RPBE": 0.03}}, "top_above_the_free_molecule_eV": {"covered": {"r²SCAN+rVV10": 0.43, "optB88-vdW": 0.54, "RPBE": 1.96, "signs": "agree"}, "clean": {"rev-vdW-DF2": -0.92, "r²SCAN+rVV10": -0.9, "optB88-vdW": -0.75, "RPBE": 0.01}}, "top_above_the_products_eV": {"covered": {"r²SCAN+rVV10": 1.09, "optB88-vdW": 1.33, "RPBE": 1.63}, "clean": {"rev-vdW-DF2": 0.43, "r²SCAN+rVV10": 0.55, "optB88-vdW": 0.53, "RPBE": 0.46}}, "reaction_energy_eV": {"covered": {"rev-vdW-DF2": -0.45, "r²SCAN+rVV10": -0.38, "optB88-vdW": -0.33, "RPBE": 0.21, "range": "0.66 eV, 193% of their mean size (0.12 eV without RPBE)", "signs": "differ, but only by RPBE's"}, "clean": {"rev-vdW-DF2": -0.41, "r²SCAN+rVV10": -0.52, "optB88-vdW": -0.5, "RPBE": -0.42}}, "rates": {"about": "By transition-state theory, at kT/h over the highest in free energy of the top and the two sides, with no tunnelling, diffusion or count of equivalent paths. Where two fragments meet, a constant is per site, and is to be multiplied by both coverages. The adsorbate's atoms vibrate harmonically on a rigid slab, with imaginary modes and those under 50 cm⁻¹ raised to that, which understates the entropy of what is loosely bound. They leave out the layer's own vibrations and the entropy of its arrangements.", "°C": [200, 300, 400], "forward": {"rev-vdW-DF2_zero_point_change_to_the_top_eV": -0.06, "rev-vdW-DF2_prefactor_over_the_top_at_300_°C_per_s": "3.3e+10", "log10_rate_constant_per_s": {"rev-vdW-DF2": [3.8, 5.0, 5.8], "r²SCAN+rVV10": [3.5, 4.7, 5.6], "optB88-vdW": [0.5, 2.2, 3.5], "RPBE": [-8.4, -5.1, -2.8], "range": [12.2, 10.1, 8.6], "range_without_RPBE": [3.3, 2.8, 2.3]}}, "backward": {"rev-vdW-DF2_zero_point_change_to_the_top_eV": -0.03, "rev-vdW-DF2_prefactor_over_the_top_at_300_°C_per_s": "1.0e+12", "log10_rate_constant_per_s": {"rev-vdW-DF2": [0.3, 2.3, 3.8], "r²SCAN+rVV10": [0.7, 2.7, 4.1], "optB88-vdW": [-1.8, 0.6, 2.3], "RPBE": [-5.0, -2.0, 0.1], "range": [5.7, 4.7, 4.0], "range_without_RPBE": [2.5, 2.1, 1.8]}}, "from_the_gas": {"about": "Of an ideal gas that is trapped at every collision, and then either leaves or takes this step, on 15 sites a nm². It assumes a free way to where the path begins, which may be a ready hole in the layer, so the real chance may be orders of magnitude lower.", "collisions_per_site_and_s_at_10_Pa": [8000.0, 7300.0, 6700.0], "log10_chance_per_collision_if_the_way_in_is_free": {"rev-vdW-DF2": [-9.3, -8.5, -7.8], "r²SCAN+rVV10": [-9.7, -8.8, -8.2], "optB88-vdW": [-10.9, -9.8, -9.0], "RPBE": [-26.0, -22.3, -19.6], "range": [16.7, 13.8, 11.8], "range_without_RPBE": [1.6, 1.3, 1.2]}}}, "in_rev-vdW-DF2": {"apart": {"SiH2Cl2*": "it lies clear of the slab", "SiHCl2*": "Si to 1 Nb", "H*": "H to 1 Nb and 1 Si"}, "along_the_path": {"top": {"eV_against_the_top_on_the_structures_mesh": 0.0, "parting_Si2–H4_Å": 2.22, "bonded": "Si to 1 Nb; H to 1 Nb and 1 Si; Cl to 1 Nb"}, "after": {"eV_against_the_top_on_the_structures_mesh": -0.09, "parting_Si2–H4_Å": 2.52, "bonded": "Si to 1 Nb; H to 1 Nb and 1 Si; Cl to 1 Nb"}}, "at_the_top": {"bonds_to_the_slab_Å": {"Si2–Nb(s)": [2.56], "H4–Nb(s)": [1.85], "H4–Si(s)": [1.86], "Cl5–Nb(s)": [2.77]}, "own_bonds_Å": {"Cl1–Si2": 2.14, "Si2–H3": 1.5, "Si2–Cl5": 2.24}, "bader_charge_e": -0.95, "bader_charges_e": {"Cl1": -0.74, "Si2": 1.58, "H3": -0.65, "H4": -0.42, "Cl5": -0.72}, "work_function_eV": {"the_layer_alone": 3.68, "with_it": 4.08}, "wavenumbers_cm-1": "83 97 126 140 159 187 246 324 378 439 628 748 882 1628 2104", "to_the_nearest_spectators_Å": ["H4–H(l) 2.47", "H4–C(l) 2.49", "Cl1–H(l) 2.60"], "structure_Å": "Cl1 0.00 0.00 2.68; Si2 -1.26 -0.27 0.96; H3 -2.35 -0.88 1.78; H4 -0.01 -1.90 0.12; Cl5 -2.25 1.74 0.87; Nb(s) -0.53 -0.98 -1.39; Si(s) 1.66 -2.31 -0.58; Nb(s) -1.97 1.90 -1.87; H(l) -0.52 -4.18 0.94; C(l) 2.18 -2.25 1.26; H(l) 1.75 1.32 1.28"}}, "notes": ["SiH2Cl2* is bound differently on the clean face (Si to 2 Nb and 1 Si; H to 1 Nb (×2)), so the two faces' values are of unlike states.", "In RPBE the reactant lies above the free molecule at this structure, so barriers and rates from that state mean little there."], "doubts": ["The barrier to getting through the layer from the gas has no estimate here, and may be what limits this step.", "Some of these results are doubtful; see the notes after them."], "notes_on_the_results": {"doubts": ["SiH2Cl2*, with the layer, moves an atom of the slab by about 1.44 Å, so it doesn't simply lie on the face as that was cut.", "On PET-MAD 19 of 112 starts of SiH2Cl2* broke up, so it may split where it reaches the slab, as most of those starts put it in a ready hole in the layer. Its state is only the lowest that stayed whole.", "In rev-vdW-DF2 1 of 3 starts of SiH2Cl2* on the clean face didn't stay as they were. The lowest of those became SiHCl2* + H*, 0.22 eV above the given state, which may be short-lived.", "SiHCl2*, with the layer, moves an atom of the slab by about 2.07 Å, so it doesn't simply lie on the face as that was cut.", "H*, with the layer, moves an atom of the slab by about 1.4 Å, so it doesn't simply lie on the face as that was cut.", "The top, with the layer, moves an atom of the slab by about 1.55 Å, so it doesn't simply lie on the face as that was cut.", "Another path has a saddle in rev-vdW-DF2, at +0.18 eV from this top."]}, "run_times": ["a search for a fragment's layers with the learned potential PET-MAD (167 atoms): 6,294 s on 16 vCPUs (AMD EPYC).", "anneals by molecular dynamics, and relaxations with a learned potential, and not DFT (135 atoms): 96 s on one shared H100.", "relaxations with a learned potential, and not DFT (135 atoms): 2 s on one shared H100.", "rev-vdW-DF2 relaxation of a slab in our DFT code, 5 runs (135 atoms): 147 to 368 s each on 16 vCPUs (AMD EPYC).", "rev-vdW-DF2 single point on a slab in our DFT code, with a search for lower electronic states, 3 runs (135 to 140 atoms): 59 to 356 s each on 16 vCPUs (AMD EPYC, Intel Xeon).", "a search for a fragment's poses with the learned potential PET-MAD (92 atoms): 770 s on 16 vCPUs (AMD EPYC).", "a search for a step's saddles with the learned potential PET-MAD, 2 runs (92 to 140 atoms): 574 to 2,031 s each on 16 vCPUs (AMD EPYC).", "a search for a fragment's poses among spectators with the learned potential PET-MAD (140 atoms): 2,255 s on 16 vCPUs (Intel Xeon).", "rev-vdW-DF2 search for a saddle and its ends in our DFT code, with the learned potential PET-MAD choosing the steps (140 atoms): 2,599 s on 16 vCPUs (Intel Xeon).", "r²SCAN+rVV10 single point on a slab in our DFT code, with a search for lower electronic states, 2 runs (135 to 140 atoms): 246 to 275 s each on 16 vCPUs (AMD EPYC, Intel Xeon).", "optB88-vdW single point on a slab in our DFT code, with a search for lower electronic states, 2 runs (135 to 140 atoms): 78 to 193 s each on 16 vCPUs (AMD EPYC, Intel Xeon).", "RPBE single point on a slab in our DFT code, with a search for lower electronic states, 2 runs (135 to 140 atoms): 42 to 64 s each on 16 vCPUs (AMD EPYC).", "rev-vdW-DF2 force constants of an adsorbate by finite differences in our DFT code (140 atoms): 1,371 s on 16 vCPUs (Intel Xeon)."]}